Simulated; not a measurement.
{"formula": "ZrTi2AgC", "space_group": "P4/mmm", "property": "optical response and colour of a metal", "method": {"name": "r²SCAN", "program": "dft", "known_error": "In our tests on 21 metals, its reflectance near 633 nm missed the measured one by 4 percentage points in the median, but by 19 to 28 in copper, TiN and AuAl₂, and in an earlier test by 38 in VN."}, "notes": ["The spectrum is that of independent particles, without local fields or spin–orbit coupling. The free electrons' damping isn't calculated, but taken as 0.1 eV. The transitions between bands are smeared by 0.1 eV, and their lifetimes, which would smooth peaks and dips, are left out.", "A reflectance is a flat surface's at normal incidence, and the colour is that of its mirror reflection in daylight. They and ε are means over polarisations. The film is free-standing and has that mean ε, and the sunlight is AM1.5G. The sphere is far smaller than the wavelength, and a value for a range is a mean over photon energy. The dip is the lowest clear local minimum from 390 to 750 nm, and its place is only rough.", "r²SCAN puts the filled d bands of Ag too high, so any transitions from them begin too low, in a true metal by some tenths of an eV.", "The lowest plasmon is taken as the first energy at which ε₁ rises through zero with an ε₂ under 2, or under 5 if that zero is sharp. The strongest peak of energy loss can lie far higher. Over 8 eV ε₁ often grazes zero, so the plasmon can be many eV wide, and another zero could have counted. Its energy hasn't been tested against measurement."], "values": {"unscreened_plasma_energy_of_free_electrons_eV": 3.09, "least_unscreened_plasma_energy_over_polarisations_eV": 3.01, "polarisation_of_plasmon_and_onset": "none, as they are those of the mean ε", "lowest_plasmon_eV": 9.29, "interband_onset_eV": null, "reflectance_percent": {"450 nm": 50, "550 nm": 50, "633 nm": 52, "650 nm": 51}, "permittivity_at_633_nm": {"ε1": 8.2, "ε2": 23}, "dip_in_reflectance": {"wavelength_nm": 740, "reflectance_percent": 47}, "interband_ε2": {"0.5 eV": 16, "0.75 eV": 23, "1 eV": 20, "1.25 eV": 23, "1.5 eV": 22, "2 eV": 23, "3 eV": 10, "5 eV": 8.3}, "colour_CIELAB": {"L*": 77, "a*": -1, "b*": 1, "C*": 2}, "sunlight_absorbed_by_an_opaque_piece_percent": 50, "daylight_through_a_10_nm_film_percent": 22, "width_of_hyperbolic_range_eV": 0.0, "absorption_of_a_small_sphere_in_water_um2_per_um3": {"400 to 700 nm": 15, "700 to 1350 nm": 4.9}, "mean_interband_ε2_from_800_to_2500_nm": 21}, "structure": {"cell": {"a": 4.218, "c": 4.499}, "sites": [["Zr", "1a", 0, 0, 0], ["Ti", "2e", 0, 0.5, 0.5], ["Ag", "1c", 0.5, 0.5, 0], ["C", "1b", 0, 0, 0.5]], "relaxed_in": "r²SCAN", "starting_structure": "a calculated one from the Alexandria database"}, "ground_state": {"method": "r²SCAN", "program": "dft", "energy_above_hull_meV_per_atom": 91, "magnetic_order": "none"}, "notes_on_the_results": {"notes": ["The free electrons' plasma energy is 3.09 eV (3.0 across c and 3.2 along c). The mean ε₁ first rises through zero at 0.52 eV, but with an ε₂ of 23 that is too damped to count as a plasmon. The lowest zero that is sharp, or has little loss, is the plasmon at 9.29 eV.", "Up to 8 eV, the mean ε₂ of the transitions between bands has local peaks of 23 at 1.4 eV, 23 at 2.0 eV and 10 at 6.5 eV. It is already over 1 at 0.3 eV, the lowest energy that is looked at, so no onset is given. A clear window, in which it stays under 1 just above the plasmon, is looked for only where the plasmon lies under 5 eV.", "At 633 nm, depending on the polarisation, it reflects 51% across c and 54% along c, a contrast of 3 points.", "The absorption of a small sphere of it in water has no strong, clear peak between 0.5 and 5 eV, but rises to 50 μm² per μm³ by 5 eV. The sphere's plasmon needs ε₁ near −3.5 and a small ε₂.", "From 3.72 eV to 4.40 eV, ε₁ is negative for one polarisation and positive for another, and that is the widest of several such stretches. But to count as hyperbolic it has to be larger in size than ε₂ in both, and no such range is 0.05 eV wide. Within that stretch it comes nearest at 4.09 eV, where ε is 3.7 + 11i across c and −2.8 + 8.6i along c."]}, "run_times": {"this_property": ["r²SCAN single point with independent-particle optics (5 atoms, 700 k-points, 175-point k-mesh for the optics, 71 bands, k·p interpolation between the k-points): 33 s on 4 vCPUs (Intel Xeon)."]}}